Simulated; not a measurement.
{"material": "amorphous Hf₆₂Ti₃₈ oxide", "nominal_atomic_percent": {"Hf": 20.67, "O": 66.67, "Ti": 12.67}, "how_its_cells_were_made": "The learned potential PET-MAD-S 1.6 cooled 6 melts of about 102 atoms (starting temperature 4000 to 4500 K) at 87 to 98 K/ps, with its pressure corrected to DFT's, to 45% of their starting temperature, and then to 300 K in a few ps. VASP, in r²SCAN+rVV10 without spin, then relaxed each glass's atoms and volume at 0 K. Springs kept the hot anions from pairing. So fast a quench leaves more disorder than a real glass has, and the composition may really crystallise or unmix.", "cell": "Number 4 of 6. One cell's values scatter about the glass's.", "atoms_in_the_cell": {"Hf": 21, "O": 68, "Ti": 13}, "structure": {"method": "A learned potential's quench, last relaxed in r²SCAN+rVV10 by our DFT code.", "cubic_cell_side_angstrom": 10.796, "positions_angstrom": {"Hf": [[5.24, 10.31, 10.23], [0.53, 5.77, 2.51], [6.22, 5.1, 1.14], [3.66, 1.48, 5.27], [6.75, 5.75, 8.44], [3.66, 0.2, 2.26], [7.14, 8.46, 5.85], [8.99, 3.21, 2.2], [1.89, 6.14, 7.92], [7.18, 4.03, 4.8], [2.37, 10.05, 7.41], [7.96, 9.07, 9.13], [9.5, 1.67, 10.03], [1.72, 2.92, 3.02], [0.72, 8.89, 2.61], [5.7, 8.34, 1.96], [1.71, 2.65, 7.96], [4.14, 5.09, 3.64], [6.27, 1.74, 7.93], [10.13, 5.47, 9.72], [0.29, 0.99, 4.82]], "O": [[7.77, 3.98, 0.88], [7.76, 10.64, 3.16], [0.27, 7.0, 7.14], [4.1, 8.53, 0.39], [7.77, 2.44, 3.63], [1.17, 6.25, 9.77], [1.65, 9.04, 9.71], [2.07, 0.68, 8.78], [4.75, 4.0, 0.46], [8.64, 4.95, 3.39], [9.79, 9.36, 1.22], [8.15, 2.25, 8.45], [1.89, 10.09, 1.58], [0.42, 1.08, 0.09], [5.28, 1.62, 9.76], [10.58, 1.87, 8.05], [8.62, 1.4, 1.0], [9.04, 7.44, 9.88], [6.66, 10.63, 8.71], [8.64, 5.1, 8.34], [0.37, 4.38, 8.01], [6.81, 8.14, 3.78], [3.49, 0.44, 0.12], [7.51, 6.97, 1.76], [2.7, 4.41, 7.18], [6.68, 7.8, 7.94], [2.36, 4.88, 2.65], [3.39, 6.96, 9.15], [6.04, 3.83, 8.13], [4.21, 9.53, 8.54], [6.7, 10.37, 5.64], [3.34, 3.24, 4.32], [4.88, 6.5, 2.14], [1.86, 1.3, 6.36], [9.99, 3.56, 10.21], [9.94, 7.43, 2.78], [4.08, 9.05, 3.25], [1.53, 8.46, 4.43], [6.33, 6.13, 10.21], [3.49, 10.23, 5.79], [2.62, 3.13, 9.67], [0.13, 3.88, 2.08], [0.48, 9.88, 6.65], [3.51, 6.61, 4.69], [2.75, 7.96, 6.95], [9.99, 5.97, 0.87], [6.8, 8.96, 0.01], [5.45, 10.43, 1.5], [9.37, 0.87, 5.89], [10.29, 1.58, 2.9], [3.19, 2.18, 1.73], [5.99, 4.41, 3.1], [7.31, 6.12, 5.3], [8.61, 9.27, 7.17], [9.09, 7.85, 5.12], [2.24, 0.87, 3.78], [1.56, 7.3, 1.5], [4.89, 5.97, 7.55], [10.42, 10.13, 3.68], [0.41, 6.01, 4.54], [0.65, 2.9, 4.7], [5.0, 0.93, 3.82], [4.21, 2.22, 7.15], [6.51, 2.18, 5.85], [5.22, 4.49, 5.43], [8.83, 3.75, 6.02], [9.39, 10.52, 9.22], [5.09, 8.2, 6.0]], "Ti": [[9.78, 10.68, 7.31], [9.43, 3.49, 7.59], [3.49, 8.38, 4.86], [4.54, 4.18, 7.03], [9.25, 0.1, 2.28], [1.71, 10.75, 10.51], [9.06, 7.58, 0.98], [3.9, 2.54, 10.76], [2.55, 7.71, 10.63], [8.2, 6.76, 3.78], [0.1, 7.5, 5.44], [4.54, 7.85, 7.74], [6.79, 0.88, 4.41]]}}, "density": {"method": "The volume that VASP's r²SCAN+rVV10 gave after the learned potential's quench.", "known_error": "It was 4% from the measured density (root mean square) in 45 oxide glasses and dense films.", "g_per_cm3": 7.2}, "thermal_conductivity": {"method": "Calculated by the harmonic theory of Allen and Feldman, in r²SCAN+rVV10 without spin, by our plane-wave PAW DFT code. That relaxed the cell's atoms again at its volume, to 0.003 eV/Å, and found its force constants by perturbation theory, at 500 eV and Γ. They were interpolated to 4×4×4 wavevectors, with the long-ranged forces of the Born charges. A mode's diffusivity sums its couplings to the others by the heat flux, and we gave that sum's delta function a Gaussian's standard deviation of 1.1 meV, which is four spacings of the lower half of the modes. The modes have Bose–Einstein statistics, and the structure is frozen at every temperature. Anharmonicity, the long free paths of sound waves, any electrons' heat and a film's interfaces are left out.", "known_error": "It usually reads low, and it failed its check on films. For about 55 bulk oxide glasses at room temperature, it gave a median 0.8 of the measured value, and 0.65 to 1.1 for eight in ten. About a quarter of those were measured as diffusivities, which we multiplied by our own heat capacities. For 19 oxide and nitride films the median was 0.8 too, but that range was 0.5 to 1.6, and it predicted the changes between one laboratory's films no better than assuming none. In–Zn and In–Ga–Zn oxides read 0.45 to 0.75, and no oxide of Hf or Zr could be checked. Other temperatures are nearly unchecked, and the cold values can be much lower still, as Si₃N₄'s was at 100 K.", "at_300_k_w_per_m_k": 0.795, "along_x_y_and_z_at_300_k_w_per_m_k": [0.771, 0.843, 0.77], "by_temperature_w_per_m_k": {"100 K": 0.362, "150 K": 0.515, "200 K": 0.636, "250 K": 0.728, "300 K": 0.795, "400 K": 0.881, "500 K": 0.931, "600 K": 0.961}}, "dielectric_response": {"method": "Perturbation theory in r²SCAN+rVV10 by our DFT code, on a shifted 2×2×2 mesh, with the ions' part from the harmonic modes at Γ. One soft mode can dominate that part in a cell.", "known_error": "These weren't themselves checked against measurements. In 356 oxide cells both constants were a median 2% above those of a method in VASP, whose static constant erred by about 25% against measured oxides. That one was 1.6 to 1.8 times too high for five of nine films with much La or Zr, and only 0.4 to 0.6 of the four highest measured constants, those of Nb₂O₅, SrTa₂O₆, LaLuO₃ and a bismuth borate.", "electronic_dielectric_constant": 4.59, "static_dielectric_constant": 18.8, "mean_born_charges_e": {"Hf": 5.17, "O": -2.5, "Ti": 4.73}}, "run_times": ["r²SCAN+rVV10 relaxation, perturbation theory with a field and Allen–Feldman sums in our DFT code (102 atoms): 851 s on 16 vCPUs (AMD EPYC)."]}